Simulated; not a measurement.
{"formula": "Sr2InBi2", "space_group": "Cmc2_1", "property": "optical response and colour of a metal", "method": {"name": "r²SCAN+rVV10", "program": "dft", "known_error": "In our tests on 21 metals, its reflectance near 633 nm missed the measured one by 4 percentage points in the median, but by 19 to 28 in copper, TiN and AuAl₂, and in an earlier test by 38 in VN."}, "notes": ["The spectrum is that of independent particles, without local fields or spin–orbit coupling. The free electrons' damping isn't calculated, but taken as 0.1 eV. The transitions between bands are smeared by 0.1 eV, and their lifetimes, which would smooth peaks and dips, are left out.", "A reflectance is a flat surface's at normal incidence, and the colour is that of its mirror reflection in daylight. They and ε are means over polarisations. The film is free-standing and has that mean ε, and the sunlight is AM1.5G. The sphere is far smaller than the wavelength, and a value for a range is a mean over photon energy.", "The lowest plasmon is taken as the first energy at which ε₁ rises through zero with an ε₂ under 2, or under 5 if that zero is sharp. The strongest peak of energy loss can lie far higher. Over 8 eV ε₁ often grazes zero, so the plasmon can be many eV wide, and another zero could have counted. Its energy hasn't been tested against measurement."], "caution": "Some of these results are doubtful; see the notes after them.", "structure": {"cell": {"a": 5.402, "b": 17.634, "c": 7.441}, "sites": [["Sr", "4a", 0, 0.0106, 0], ["Sr", "4a", 0, 0.2062, 0.2836], ["In", "4a", 0, 0.4006, 0.1763], ["Bi", "4a", 0, 0.1683, 0.7516], ["Bi", "4a", 0, 0.4269, 0.7633]], "relaxed_in": "r²SCAN+rVV10", "starting_structure": "a calculated one from the Alexandria database"}, "values": {"unscreened_plasma_energy_of_free_electrons_eV": 2.75, "least_unscreened_plasma_energy_over_polarisations_eV": 0.74, "polarisation_of_plasmon_and_onset": "along a", "lowest_plasmon_eV": 11.01, "interband_onset_eV": null, "reflectance_percent": {"450 nm": 49, "550 nm": 47, "633 nm": 45, "650 nm": 44}, "permittivity_at_633_nm": {"ε1": 15, "ε2": 15}, "interband_ε2": {"0.5 eV": 3.0, "0.75 eV": 5.2, "1 eV": 6.8, "1.25 eV": 6.3, "1.5 eV": 6.2, "2 eV": 15, "3 eV": 16, "5 eV": 5.4}, "colour_CIELAB": {"L*": 74, "a*": -1, "b*": -3, "C*": 3}, "sunlight_absorbed_by_an_opaque_piece_percent": 55, "daylight_through_a_10_nm_film_percent": 25, "width_of_hyperbolic_range_eV": 0.48, "absorption_of_a_small_sphere_in_water_um2_per_um3": {"400 to 700 nm": 11, "700 to 1350 nm": 4.9}, "mean_interband_ε2_from_800_to_2500_nm": 5.8}, "ground_state": {"method": "r²SCAN+rVV10", "program": "dft", "energy_above_hull_meV_per_atom": 84, "magnetic_order": "none"}, "notes_on_the_results": {"notes": ["The free electrons' plasma energy is 2.75 eV (4.6 along a, 0.7 along b and 0.8 along c). The plasmon is given for light polarised along a, where the crystal conducts best. That polarisation's ε₁ first rises through zero at 1.34 eV, but with an ε₂ of 6.9 that is too damped to count as a plasmon. The lowest zero that is sharp, or has little loss, is the plasmon at 11.01 eV.", "Up to 8 eV, the mean ε₂ of the transitions between bands has a local peak of 19 at 2.7 eV. For light polarised along a, the ε₂ of the transitions between bands is already over 1 at 0.3 eV, the lowest energy that is looked at, so no onset is given. A clear window, in which it stays under 1 just above the plasmon, is looked for only where the plasmon lies under 5 eV.", "At 633 nm, depending on the polarisation, it reflects 40% along a, 45% along b and 49% along c, a contrast of 9 points.", "Between 0.5 and 5 eV, a small sphere of it in water absorbs with its most prominent peak at 1.30 eV, where its cross-section for each volume is 7.2 μm² per μm³ and ε is −1.4 + 7.3i for the polarisation that absorbs most. By 5 eV that cross-section has risen further, to 98. The sphere's plasmon needs ε₁ near −3.5 and a small ε₂.", "From 0.3 eV, the lowest energy that is looked at, to 0.78 eV the crystal is hyperbolic: ε₁ is negative for one polarisation and positive for another, and in both larger in size than ε₂. The loss matters least at 0.42 eV, where ε is −95 + 31i along a, 15 + 3.2i along b and 13 + 1.3i along c. Its upper end is set by the negative ε₁, and just beyond it ε is −15 + 15i along a.", "Its free electrons move almost only along one direction. Such a metal often opens a gap by a Peierls distortion, which needs a larger cell or less symmetry than the relaxation allows.", "The remaining notes are on the crystal's structure and ground state.", "Spin–orbit coupling takes the ground state's density of states at the Fermi level from 0.21 to 0.27 per eV per atom."]}, "run_times": {"this_property": ["r²SCAN+rVV10 single point with independent-particle optics (10 atoms, 162 k-points, 179 bands, k·p interpolation between the k-points): 2.1 min on 4 vCPUs (AMD EPYC)."]}}